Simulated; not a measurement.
{"formula": "VFePd2", "space_group": "P4/mmm", "property": "magnetic moments under pressure", "method": {"name": "r²SCAN, from cells of slightly less and more volume with the shape and atoms relaxed, at 0 K", "program": "dft", "known_error": "In our tests of r²SCAN on three strongly magnetic metals, the net moment's fall with pressure was within 12% of the measured one in two of them, but three times too small in YFe₂, and in 29 crystals whose d ln m/d ln V was 1 or more, another meta-GGA found no magnetic order in half, and typically differed by a factor of two in the rest."}, "notes": ["The remaining notes are on the crystal's structure and ground state.", "r²SCAN puts the magnetic metals Cr, Fe and Co too low in energy beside many of their compounds, so one that has been made can seem unstable, most of all where that element is among its competing phases.", "r²SCAN can give a metal moments that are too large, or that the real one lacks, and can choose the wrong order."], "values": {"log_moment_slope_with_log_volume": 0.77, "hydrostatic_bulk_modulus_GPa": 172}, "structure": {"cell": {"a": 3.833, "c": 3.818}, "sites": [["V", "1a", 0, 0, 0], ["Fe", "1c", 0.5, 0.5, 0], ["Pd", "2e", 0, 0.5, 0.5]], "relaxed_in": "r²SCAN", "starting_structure": "a calculated one from the Alexandria database"}, "ground_state": {"method": "r²SCAN", "program": "dft", "energy_above_hull_meV_per_atom": 5, "magnetic_order": "ferrimagnetic"}, "notes_on_the_results": {"notes": ["With 2% less and more volume (steps of 0.02 in ln V), and the shape and atoms relaxed, in the same magnetic order, the pressure changes by +3.61 and −3.27 GPa, which is a bulk modulus of 172 GPa. Each 1% of volume changes a by 0.36% and c by 0.29%.", "The integral of the spin density's size, which is 1.52 μB per atom, changes by −1.56% when squeezed and by +1.51% when stretched, so d ln m/d ln V is 0.77. The net moment changes by +0.007 and −0.008 μB per formula unit."]}, "run_times": {"this_property": ["r²SCAN relaxation in a fixed cell, 5 runs (4 atoms, 3,456 k-points, spin-polarised, 1 step): 8 to 16 s each on 16 vCPUs (AMD EPYC), summing to 60 s."]}}